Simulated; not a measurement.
{"subject": "Segregation of N as an interstitial to the coincidence interface of Si-terminated CoSi2(111) with N-terminated wurtzite AlN(000-1)", "series": ["Guests as interstitials at the coincidence interface of Si-terminated CoSi2(111) with N-terminated wurtzite AlN(000-1), in which the guest changes", "N as an interstitial at the interfaces of CoSi2 (fluorite), in which the other material or the faces that meet changes"], "method": "Plane-wave PAW r²SCAN, at a cutoff of 510 eV, with no spin–orbit coupling, zero-point energy or entropy. The periodic cell has 212 sites and one guest for every 1.10 nm² of the interface, 11.3 Å from its images. Its size is fixed, and its second interface, whose atoms are held, is 12.4 Å away across the CoSi2. The learned potential PET-MAD proposed forms at the interface from 66 starts. r²SCAN relaxed 7 of those forms, mostly the likeliest to be lowest. The perfect crystal, in a cell of 96 sites, was searched likewise. The potential also started the guest on the host's sites, with that atom pushed into a hole or onto the face, and in further holes. Forms that DFT found lower from those are included. Throughout, the perfect crystal included, the guest is an added atom. It may prefer another sort of site, which isn't compared here. A guest beside a vacancy wasn't tried, and a large one may lie lower there. Nor was it tried on the sites of the AlN or inside that, where it may lie lower. Relaxations ran to 0.015 eV/Å, looser than the program's default, on 4 k-points with a Gaussian smearing of 0.25 eV. Each energy is a single point on 25 k-points, at a smearing of 0.15 eV, with a search for lower electronic states, extrapolated to no smearing. In those the program solves a few k-points and interpolates to the rest, which isn't its default, and the search's trials take a coarser mesh. The other cells' meshes are about as dense. The other methods are such single points on r²SCAN's lowest structures, scaled to their own volume of CoSi2: PBEsol (480 eV, lengths × 0.9993) and RPBE (480 eV, lengths × 1.0144). Neighbours are an element's atoms up to 1.25 times as far as its nearest. A segregation energy is a form's energy less that of the guest's lowest form in the perfect crystal, so a negative one means that the interface binds it. The perfect crystal's lowest form was also relaxed in r²SCAN in a cell of 324 sites. That changes its lowest energy by -0.11 eV in r²SCAN, and the segregation energies count from there. PBEsol and RPBE take r²SCAN's change. Whether the guest would dissolve or precipitate isn't tested.", "known_errors": "In our tests on 6 cases at interfaces, twice the area moved the lowest segregation energy by 0.04 eV on average (8% of the mean size, and at most 0.11 eV), and the change in the work of separation by 0.07 eV on average (8% of the mean size, and at most 0.18 eV). Harder searches on other potentials found a form over 0.05 eV lower, in the bulk or at the interface, in none of 20 random cases, and on the faces in 4 of 20. None of those tests had a compound wire or SiO2. An added guest in a conducting compound has many forms. ", "lab_check": "Too few measurements could be compared to pass or fail our segregation energies at interfaces. Against the only one, a loosely measured enthalpy at Al's interface with Al₂O₃, r²SCAN bound the guest too weakly, by 57% of the measured size.", "clean_interface": {"method": "r²SCAN", "surface_cells_of_wire_and_partner": [9, 13], "angle_between_their_shortest_lattice_vectors_deg": 13.9, "wire_strain_percent": 0, "partner_principal_strains_percent": [0.7, 0.7], "wire_thickness_A": 12.4, "partner_thickness_A": 10.2, "wire_atoms_in_a_full_layer": 27, "wire_atoms_added_at_the_interface": 0, "wires_outer_layers": [{"atoms": 27, "spacing_from_the_partners_first_layer_A": 2.49}], "pairs_across_the_interface": {"Co-Al": {"shortest_A": 2.85, "within_2.96_A": {"pairs_per_nm2": 0.9, "mean_A": 2.85}}, "Co-N": {"shortest_A": 2.1, "within_2.36_A": {"pairs_per_nm2": 2.7, "mean_A": 2.16}}, "Si-Al": {"shortest_A": 2.71, "within_2.78_A": {"pairs_per_nm2": 5.4, "mean_A": 2.74}}, "Si-N": {"shortest_A": 1.81, "within_2.18_A": {"pairs_per_nm2": 9.1, "mean_A": 1.85}}}, "a_layer_of_the_wire": "It has 3 planes, over which its values are means. The outermost plane is 1.77 Å from the partner's first layer.", "work_of_separation_J_m2": 3.28, "work_of_adhesion_against_a_perfect_face_J_m2": 3.28, "work_of_parting_one_layer_within_the_wire_J_m2": 2.78, "found_by": "learned potentials' searches over translations and the number of the wire's formula units, with the lowest forms relaxed in r²SCAN. The orientation and termination were chosen, and the interface was kept sharp."}, "in_the_perfect_crystal": [{"form": "near a site of Co, whose atom it has pushed into a hole", "r²SCAN": {"site_without_the_guest": {"neighbours": "8 Si at a mean 2.30 Å", "Voronoi_volume_A3": 10.6}, "guest_to_the_pushed_atom_A": 3.38, "guest_off_that_site_A": 0.86, "guest_to_neighbours_A": {"Si": [1.92, 1.92, 1.92, 1.92]}, "guest_Voronoi_volume_A3": 11.3, "largest_move_of_the_host_but_for_the_pushed_atom_A": 0.18, "guest_Bader_charge_e": -2.34}}, {"form": "interstitial", "r²SCAN": {"nearest_site_of_the_clean_cell_A": 1.33, "guest_to_neighbours_A": {"Si": [1.66, 1.66], "Co": [1.92, 1.92]}, "guest_Voronoi_volume_A3": 10.2, "largest_move_of_the_host_A": 0.33, "guest_Bader_charge_e": -2.16, "above_the_lowest_eV": 0.19}}], "at_the_interface": [{"form": "interstitial, 1.3 Å from the plane", "such_places_per_nm2": 0.91, "r²SCAN": {"nearest_site_of_the_clean_cell_A": 1.33, "guest_to_neighbours_A": {"Si": [1.79, 1.8, 1.88], "Co": [2.05]}, "guest_Voronoi_volume_A3": 10.1, "largest_move_of_the_host_A": 0.74, "guest_Bader_charge_e": -2.29, "segregation_energy_eV": -2.47}}, {"form": "interstitial, 1.2 Å from the plane", "such_places_per_nm2": 0.91, "r²SCAN": {"nearest_site_of_the_clean_cell_A": 1.1, "guest_to_neighbours_A": {"Si": [1.76, 1.8], "Co": [2.0, 2.18]}, "guest_Voronoi_volume_A3": 10.3, "largest_move_of_the_host_A": 0.77, "guest_Bader_charge_e": -1.99, "segregation_energy_eV": -2.02}}, {"form": "interstitial, 1.6 Å from the plane", "such_places_per_nm2": 0.91, "r²SCAN": {"nearest_site_of_the_clean_cell_A": 1.36, "guest_to_neighbours_A": {"Si": [1.79, 1.8, 1.91], "Co": [2.02, 2.17]}, "guest_Voronoi_volume_A3": 9.9, "largest_move_of_the_host_A": 0.73, "guest_Bader_charge_e": -2.19, "segregation_energy_eV": -1.9}}, {"form": "interstitial, 1.3 Å from the plane", "such_places_per_nm2": 0.91, "r²SCAN": {"nearest_site_of_the_clean_cell_A": 1.42, "guest_to_neighbours_A": {"Si": [1.72, 1.78, 1.8], "Co": [2.03]}, "guest_Voronoi_volume_A3": 9.9, "largest_move_of_the_host_A": 0.74, "guest_Bader_charge_e": -2.29, "segregation_energy_eV": -1.85}}, {"form": "interstitial, 1.5 Å from the plane", "such_places_per_nm2": 0.91, "r²SCAN": {"nearest_site_of_the_clean_cell_A": 1.21, "guest_to_neighbours_A": {"Si": [1.77, 1.78, 1.82], "Co": [1.94]}, "guest_Voronoi_volume_A3": 9.8, "largest_move_of_the_host_A": 0.76, "guest_Bader_charge_e": -2.26, "segregation_energy_eV": -1.51}}, {"form": "interstitial, 1.6 Å from the plane", "such_places_per_nm2": 0.91, "r²SCAN": {"nearest_site_of_the_clean_cell_A": 1.24, "guest_to_neighbours_A": {"Si": [1.76, 1.76, 1.88], "Co": [1.95]}, "guest_Voronoi_volume_A3": 10.0, "largest_move_of_the_host_A": 0.78, "guest_Bader_charge_e": -2.26, "segregation_energy_eV": -1.49}}], "lowest_form": {"segregation_energy_eV": {"r²SCAN": -2.47, "PBEsol": -2.05, "RPBE": -2.29}, "agreement": "The methods agree on the sign. In r²SCAN, PBEsol and RPBE the interface binds the guest. They span 0.42 eV, or 17% of the largest."}, "cohesion": {"method": "The cell is parted between its two materials by 13 Å of vacuum, with a dipole correction, and relaxed. The change in the work of separation is the guest's energy on the faces less that in its lowest form at the interface (Rice and Wang's measure), so a positive one strengthens it and a negative one embrittles it. This is ideal brittle parting, with no plasticity, and it matters only as far as the guest gathers there. r²SCAN relaxed 7 of the potential's forms on the faces. The two materials stay joined at the cell's second interface.", "lab_check": "This sort missed its lab check, of the sign of a guest's effect on adhesion. With the guest in the lowest form that counted on either face, r²SCAN (in some cases r²SCAN+rVV10) had the right sign in 12 of 13 cases where it lowers a measured adhesion, and in 6 of 11 where it raises one (3 of 11 before we found values on oxides' faces unsound, and stopped counting them). With the guest kept on the wire's face those were 9 of 13 and 9 of 11. Most of the measurements are loose, and a bare face can be far more reactive than a real one.", "doubts": ["Some of these results are doubtful; see the notes after them."], "with_the_guest_on_the_face_of_the_wire": {"form": "added, 0.3 Å beyond the outermost plane of the face of CoSi2, near a site of Co, whose atom it has pushed out", "r²SCAN": {"site_without_the_guest": {"neighbours": "7 Si at a mean 2.29 Å"}, "guest_to_the_pushed_atom_A": 3.38, "guest_off_that_site_A": 0.99, "guest_to_neighbours_A": {"Si": [1.84, 1.84, 1.86]}, "largest_move_of_the_host_but_for_the_pushed_atom_A": 0.41, "guest_Bader_charge_e": -2.17, "change_in_work_function_eV": -0.13, "segregation_energy_eV": -1.43}, "change_in_work_of_separation_eV_per_guest": {"r²SCAN": 1.04, "PBEsol": 0.62, "RPBE": 0.88}, "at_this_coverage": {"r²SCAN": {"J_m2": 0.15, "percent_of_the_clean_work": 4.6}}, "agreement": "The methods agree on the sign. In r²SCAN, PBEsol and RPBE it raises the work of separation of the interface. They span 0.42 eV, or 40% of the largest."}, "with_the_guest_on_the_face_of_the_other_material": {"form": "added, 2.3 Å beyond the outermost plane of the face of AlN", "r²SCAN": {"guest_to_neighbours_A": {"N": [1.09]}, "largest_move_of_the_host_A": 1.34, "guest_Bader_charge_e": 0.15, "change_in_work_function_eV": -0.02, "segregation_energy_eV": -1.42}, "change_in_work_of_separation_eV_per_guest": {"r²SCAN": 1.05, "PBEsol": 0.25, "RPBE": -0.04}, "at_this_coverage": {"r²SCAN": {"J_m2": 0.15, "percent_of_the_clean_work": 4.7}}, "agreement": "In r²SCAN and PBEsol it raises the work of this parting, which isn't the easiest. In RPBE the value is within 0.05 eV of zero. They span 1.09 eV, or 104% of the largest."}, "notes_on_the_results": {"doubts": ["In r²SCAN, PBEsol and RPBE, on the faces, the cell without the guest is magnetic, and the guest can change its moments.", "The clean CoSi2 parts more easily within itself, so this isn't where the joint would break, and its own atoms may also gain by staying on the other face."]}}, "structure": {"about": "The lowest form at the interface, relaxed in r²SCAN, in Å, from the guest outwards. The interface is normal to z.", "cell": [[11.276, 0.0, 0.0], [-5.638, 9.765, 0.0], [-1.147, 0.171, 22.609]], "atoms": "N 0.00 0.00 0.00; Si 0.21 1.69 0.53; Si -1.20 -1.30 0.31; Si -1.15 0.76 -1.28; Co 1.94 -0.62 0.17; Al -0.01 -0.09 2.77; N -1.33 -1.34 2.12; N -0.36 1.71 2.25; N 1.69 -0.58 2.27; Si 1.37 -2.44 -1.08; Si 1.16 -0.29 -2.84; Co -3.03 -0.39 -0.77; Co -1.31 2.90 -0.57; Si 2.93 0.63 -1.30; Co 2.52 2.23 0.23; Co -0.70 -3.33 -0.65; Si -3.22 1.41 0.46; Co -0.67 0.76 -3.47; Si 1.10 3.51 -0.99; Si -2.69 -2.53 -1.34; Si -2.57 -0.36 -2.95; Si -0.73 2.91 -2.72; Al 2.90 0.74 2.80; Al 2.01 -2.30 2.80; Al -3.08 -0.80 2.66; Si 3.40 -2.36 0.47; Al -2.10 2.22 2.86; N -3.40 1.01 2.24; Al -0.93 -3.14 2.63; N 2.52 2.49 2.27; Al 0.85 3.05 2.80; Co 1.13 -2.45 -3.36; N 0.84 -3.71 2.15; Si 0.97 -4.33 0.39; Si -0.72 -1.39 -4.33; Si -0.79 -3.52 -2.86; Si 4.50 1.00 0.58; N -0.08 -0.06 4.66; Co 3.00 0.84 -3.49; Co 4.62 -0.85 -0.68; Si 1.14 1.92 -4.27; Si -0.38 4.80 0.33; Si -3.00 3.74 0.60; Si 3.01 2.89 -2.56; Si -4.59 -1.83 0.16; Si -2.48 -4.47 0.28; Co -2.63 -2.48 -3.63; Si -4.98 0.72 -0.98; N 3.76 -2.71 2.22; N 0.17 4.75 2.12; N 4.70 0.36 2.26; Si -2.63 1.89 -4.15; N -4.47 -1.97 2.03; Co 1.16 4.03 -3.23; N -2.70 3.93 2.37; N -2.32 -4.36 2.08; Co 3.19 -4.28 -0.59; Si 2.97 -1.35 -4.29; Si 2.98 -3.58 -2.73; Al 1.68 -0.56 5.22; Al -1.37 -1.34 5.18; Al -0.47 1.70 5.25; Co -4.47 0.81 -3.21; N -0.93 -3.09 4.56; N -3.10 -0.82 4.58; N 2.97 0.71 4.70; N 0.80 3.00 4.68; Si 4.84 -0.25 -2.84; N 2.07 -2.34 4.68; N -2.19 2.20 4.72; Co -2.69 3.97 -3.08; Si -0.75 0.82 -5.76; Co -5.17 2.79 0.28; Si -4.59 2.95 -2.27; Al 5.09 -1.44 2.71; Si 4.98 -3.02 -1.24; Al -5.19 1.51 2.82; Si 1.12 -2.45 -5.72; Si 1.12 -4.70 -4.09; Al 2.55 2.47 5.24; Si -4.55 -1.33 -4.24; Co 4.82 -2.41 -3.42; Al -3.51 0.92 5.26; Al 0.78 -3.57 5.28; Si 3.00 0.83 -5.76; Al 4.16 -4.49 2.82; Co -0.73 -1.34 -6.60; Si -2.62 -4.71 -4.20; Si -2.62 -2.43 -5.87; Al -4.44 4.38 2.93; N -5.67 3.19 2.29; Co 1.12 1.91 -6.57; Si 1.12 4.05 -5.67; Al 4.71 0.21 5.25; Al 3.82 -2.78 5.26; N 5.13 -1.54 4.62; Al 0.36 4.74 5.25; Al -2.25 -4.32 5.19; Al -4.41 -2.06 5.19; Al -2.66 3.95 5.30; N -5.23 1.44 4.71; Co -2.65 1.92 -6.43; Si -4.51 0.83 -5.64; N 1.69 -0.56 7.10; N -1.36 -1.35 7.07; Co 2.97 -1.34 -6.57; N -0.49 1.69 7.12; Si -2.67 4.05 -5.54; Si 1.12 -0.25 -7.32; Al -0.06 -0.08 7.62; Si -6.49 4.09 -0.95; Si -2.65 -0.24 -7.27; N 4.25 -4.53 4.70; Si -6.34 1.91 -4.16; N -4.40 4.44 4.77; Si -0.78 3.00 -7.24; Si 4.85 -4.67 -4.12; Si 4.85 -2.42 -5.74; N 2.54 2.46 7.14; Co 1.11 -4.64 -6.39; N -3.52 0.91 7.14; Co -4.53 -1.32 -6.48; Co 6.92 -3.98 -0.78; N 0.81 -3.57 7.16; Si -0.76 -3.55 -7.24; Si 6.77 -3.50 -2.94; Co -6.42 4.01 -3.22; Al 0.80 2.93 7.71; Al 2.97 0.70 7.71; Al 2.10 -2.30 7.72; Al -2.23 2.16 7.73; Al -3.07 -0.84 7.70; Al -0.92 -3.08 7.72; Co -2.63 -4.65 -6.46; Al -5.71 3.18 5.29; Si 3.03 2.98 -7.27; Al 7.20 -3.77 2.61; N 0.37 4.71 7.14; N 4.72 0.19 7.15; Si 2.98 -3.55 -7.22; N 3.85 -2.80 7.15; N -4.39 -2.08 7.10; N -2.23 -4.32 7.10; N -2.66 3.93 7.18; Al -7.41 3.65 2.73; Si 4.88 -0.26 -7.27; Si -0.76 -1.31 -8.84; Si -4.51 2.99 -7.24; Si 1.13 1.91 -8.82; Co 4.85 -4.63 -6.38; Co -6.37 1.90 -6.45; Si -2.65 1.96 -8.70; N 7.28 -3.80 4.55; Al 5.16 -1.55 7.71; Si 2.97 -1.34 -8.83; Si -6.40 4.04 -5.62; N -0.05 -0.09 9.47; Al -5.25 1.43 7.76; N -7.42 3.71 4.65; N -5.70 3.18 7.18; Si 1.08 -4.62 -8.66; Al 4.27 -4.56 7.72; Al -4.40 4.43 7.77; Co -2.65 -0.16 -9.64; N 0.76 2.90 9.60; N 2.96 0.71 9.61; Co -0.78 3.03 -9.59; N -3.03 -0.88 9.59; Co 1.11 -0.25 -10.03; N 2.12 -2.27 9.61; N -2.24 2.13 9.62; N -0.88 -3.09 9.61; Si 4.89 1.91 -8.70; Si -0.79 0.88 -10.15; Co -0.78 -3.53 -9.58; Al -0.50 1.59 10.18; Al 1.63 -0.52 10.19; Al -1.27 -1.32 10.19; Si 6.74 -3.54 -7.17; Si 1.10 -2.47 -10.14; Co 3.06 2.96 -9.64; Co 2.91 -3.55 -9.57; Si 3.03 0.83 -10.16; Si -2.68 -2.42 -10.04; Co 4.88 -0.25 -9.61; Al 2.49 2.48 10.28; Al -3.53 0.83 10.28; Si 1.13 4.10 -10.04; Al 0.89 -3.55 10.28; Si 4.84 -4.59 -8.67; N 5.19 -1.56 9.60; Co -4.53 3.00 -9.60; Si -4.54 0.86 -10.08; N -5.25 1.41 9.67; Si 6.76 -1.32 -8.74; Si -2.66 4.07 -10.06; Al 0.36 4.67 10.16; Al 3.86 -2.80 10.17; Al 4.66 0.16 10.25; Al -4.36 -2.10 10.17; Al -2.61 3.88 10.26; Al 7.33 -3.83 7.70; Al -2.20 -4.28 10.26; Al -7.43 3.69 7.76; Si 4.86 -2.46 -10.03; N 4.26 -4.57 9.61; N -4.38 4.43 9.68; Co 6.74 -3.51 -9.43; Al -5.69 3.17 10.38; Si -6.38 4.09 -10.07; N 7.33 -3.86 9.60; N -7.43 3.68 9.66; Si 8.63 -4.63 -8.71"}, "run_times": ["relaxations with the learned potential PET-MAD, which propose the guest's sites, 4 runs (96 to 212 atoms): 272 to 1,098 s each on 16 vCPUs (AMD EPYC, Intel Xeon).", "r²SCAN relaxation, 23 runs (96 to 213 atoms): 49 to 876 s each on 8 vCPUs (AMD EPYC, Intel Xeon).", "r²SCAN single point, with a search for lower electronic states, in the DFT code, 5 runs (96 to 97 atoms): 340 to 565 s each on 8 vCPUs (AMD EPYC).", "PBEsol stresses of the perfect crystal, for its lattice, in the DFT code (3 atoms): 6 s on 16 vCPUs (AMD EPYC).", "PBEsol single point, with a search for lower electronic states, in the DFT code, 2 runs (96 to 97 atoms): 178 to 275 s each on 8 vCPUs (AMD EPYC).", "RPBE stresses of the perfect crystal, for its lattice, in the DFT code (3 atoms): 6 s on 16 vCPUs (AMD EPYC).", "RPBE single point, with a search for lower electronic states, in the DFT code, 2 runs (96 to 97 atoms): 186 to 225 s each on 8 vCPUs (AMD EPYC).", "r²SCAN single point, with a search for lower electronic states, in the DFT code, 4 runs (212 to 213 atoms): 1,184 to 4,558 s each on 16 vCPUs (AMD EPYC, Intel Xeon).", "r²SCAN single point, with a search for lower electronic states, in the DFT code, 8 runs (213 to 325 atoms): 72 to 143 s each on one H100.", "r²SCAN single point, with a search for lower electronic states, in the DFT code, in which at least one calculation stopped for want of memory, 2 runs (213 atoms): 1,745 to 1,809 s each on 16 vCPUs (AMD EPYC, Intel Xeon).", "PBEsol single point, with a search for lower electronic states, in the DFT code, 4 runs (213 atoms): 31 to 92 s each on one H100.", "PBEsol single point, with a search for lower electronic states, in the DFT code (212 atoms): 445 s on 16 vCPUs (AMD EPYC).", "RPBE single point, with a search for lower electronic states, in the DFT code, 4 runs (213 atoms): 35 to 103 s each on one H100.", "RPBE single point, with a search for lower electronic states, in the DFT code, 2 runs (212 atoms): 35 to 84 s each on one H200.", "r²SCAN relaxation (212 atoms): 1,210 s on 16 vCPUs (AMD EPYC).", "r²SCAN relaxation, 16 runs (212 to 325 atoms): 18 to 103 s each on one H100.", "r²SCAN single point, with a search for lower electronic states, in the DFT code (212 atoms): 40 s on one H200.", "PBEsol single point, with a search for lower electronic states, in the DFT code (212 atoms): 91 s on one H200."]}